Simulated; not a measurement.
{"formula": "TiPdBi", "space_group": "I4/mmm", "property": "plasma frequency and Fermi velocity", "method": {"name": "r²SCAN", "program": "The DFT code and BoltzTraP2 26.3.1", "known_error": "In our tests on 28 metals, its plasma frequencies missed the measured ones by 13% in the median and were mostly too high, most of all in the magnets Fe and FeSn, at 1.7 and 2.6 times the measured."}, "notes": ["BoltzTraP2 interpolated the bands from 387 irreducible k-points. The sums over the Fermi surface are at 300 K, without spin–orbit coupling. The plasma frequency is Drude's, unscreened. All electrons are taken to have one mean free path λ, which isn't calculated. Correlations that make electrons heavier are left out.", "These are the figures of the magnetic order that is given, and can change much with that order.", "The remaining notes are on the crystal's structure and ground state.", "r²SCAN can give a metal moments that are too large, or that the real one lacks, and can choose the wrong order."], "values": {"plasma_frequency_eV": 5.31, "rms_fermi_velocity_1e5_m_per_s": 5.98, "resistivity_times_mean_free_path_1e-16_ohm_m2": 11.7, "lowest_plasma_frequency_eV": 2.78, "highest_plasma_frequency_eV": 6.2, "resistivity_times_mean_free_path_along_best_axis_1e-16_ohm_m2": 9.07, "resistivity_times_mean_free_path_along_worst_axis_1e-16_ohm_m2": 27.8, "spin_polarisation_of_current_percent": -22}, "structure": {"cell": {"a": 4.149, "c": 14.116}, "sites": [["Ti", "4c", 0, 0.5, 0], ["Pd", "4e", 0, 0, 0.1293], ["Bi", "4e", 0, 0, 0.3416]], "relaxed_in": "r²SCAN", "starting_structure": "a calculated one from the Alexandria database"}, "ground_state": {"method": "r²SCAN", "program": "dft", "energy_above_hull_meV_per_atom": 5, "magnetic_order": "ferromagnetic"}, "notes_on_the_results": {"notes": ["The plasma frequency is 6.20 eV in the ab plane and 2.78 along c, with a root mean square of 5.31.", "The resistivity times λ is 9.07 × 10⁻¹⁶ Ω m² in the ab plane and 27.8 along c, with a harmonic mean of 11.7.", "The mean plasma frequency is 3.32 eV for the majority spin and 4.14 eV for the minority spin, which add in squares. In these sums the two spins have 0.40 and 0.21 states per eV and atom, with root-mean-square velocities of 4.63 and 7.90 × 10⁵ m/s. With one relaxation time, the current's spin polarisation is 22%, in favour of the minority spin."]}, "run_times": {"this_property": ["r²SCAN single point with band energies, 5 runs (6 atoms, 1,152 k-points, spin-polarised): from 13 s (bands at 65 k-points) to 18 s (bands at 320 k-points) on 16 vCPUs (AMD EPYC), summing to 77 s.", "BoltzTraP2, band interpolation and Boltzmann transport, 3 runs (6 atoms, 11 bands): from 10 s (387 irreducible k-points) to 12 s (161 irreducible k-points) on 4 vCPUs (AMD EPYC), summing to 33 s.", "Together these used 23 vCPU-minutes."]}}